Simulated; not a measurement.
{"formula": "Zr2O3", "space_group": "Pnma", "property": "electric field gradients and quadrupole couplings", "method": {"name": "r²SCAN", "program": "dft", "known_error": "In our tests on 74 crystals, 83 quadrupole couplings of various elements lay typically 10% from the measured ones, and within 25% four times in five, though small ones can be far off."}, "notes": ["The gradients are for atoms at rest. Vzz is the tensor's principal value of largest size. A coupling is the size of eQVzz/h, for the isotope's tabulated quadrupole moment Q (Stone, IAEA, INDC(NDS)-0833, 2021). A site's number counts its element's sites in the structure's order."], "caution": "Some of these results are doubtful; see the notes after them.", "values": {"sites": {"Zr1": {"Vzz_1e21_V_per_m2": 3.51, "asymmetry": 0.96, "isotope": "91Zr", "quadrupole_coupling_size_MHz": 14.9, "highest_NQR_line_MHz": 3.98}, "Zr2": {"Vzz_1e21_V_per_m2": 5.86, "asymmetry": 0.17, "isotope": "91Zr", "quadrupole_coupling_size_MHz": 24.9, "highest_NQR_line_MHz": 7.44}, "O1": {"Vzz_1e21_V_per_m2": -3.48, "asymmetry": 0.17, "Vzz_axis": "at 18° to its shortest bond (to Zr)", "isotope": "17O", "quadrupole_coupling_size_MHz": 2.15, "highest_NQR_line_MHz": 0.643}, "O2": {"Vzz_1e21_V_per_m2": 1.54, "asymmetry": 0.36, "Vzz_axis": "at 64° to its shortest bond (to Zr)", "isotope": "17O", "quadrupole_coupling_size_MHz": 0.954, "highest_NQR_line_MHz": 0.279}, "O3": {"Vzz_1e21_V_per_m2": -2.65, "asymmetry": 0.32, "Vzz_axis": "towards a neighbouring Zr", "isotope": "17O", "quadrupole_coupling_size_MHz": 1.64, "highest_NQR_line_MHz": 0.483}}}, "structure": {"cell": {"a": 8.327, "b": 3.063, "c": 8.753}, "sites": [["Zr", "4c", 0.0284, 0.25, 0.1834], ["Zr", "4c", 0.195, 0.25, 0.521], ["O", "4c", 0.1265, 0.25, 0.9481], ["O", "4c", 0.296, 0.25, 0.192], ["O", "4c", 0.4412, 0.25, 0.8795]], "relaxed_in": "r²SCAN", "starting_structure": "a guess, made by putting other elements into another crystal's structure, and relaxing or resizing it with learned potentials"}, "ground_state": {"method": "r²SCAN", "program": "dft", "energy_above_hull_meV_per_atom": 49, "magnetic_order": "none"}, "notes_on_the_results": {"notes": ["By Löwdin's projections, O1's p orbital along the axis of Vzz holds 1.70 electrons, and the two across it 1.63 each on average; O2's p orbital along the axis of Vzz holds 1.64 electrons, and the two across it 1.66 each on average; O3's p orbital along the axis of Vzz holds 1.70 electrons, and the two across it 1.65 each on average. These counts move charge from anions to cations, so they compare only between sites with like neighbours, and to about 0.03 electron. In our tests an imbalance of under 0.2 electron followed the gradient poorly.", "Where the asymmetry is near 1, Vzz's sign and axis say little.", "The remaining notes are on the crystal's structure and ground state.", "In r²SCAN, a gap as narrow as this crystal's is often half the real one, or less."]}, "run_times": {"this_property": ["r²SCAN single point with electric field gradients (20 atoms, 162 k-points): 20 s on 4 vCPUs (AMD EPYC).", "r²SCAN single point (20 atoms, 162 k-points): 28 s on 4 vCPUs (AMD EPYC).", "Together these used 3.2 vCPU-minutes."]}}